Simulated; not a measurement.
{"formula": "TaRhIrCu", "space_group": "F-43m", "property": "orbital make-up of the electronic states", "method": {"name": "r²SCAN, with Löwdin's projections of the states", "program": "our DFT code", "known_error": "In our tests on 61 crystals, our DFT code and VASP agreed within 0.05 eV on a centre and 1 point on a share nine times in ten, but another choice of orbitals often changes a share by 10 to 60% of itself, and typically moves a centre by 0.1 eV, or by 0.3 for an early metal's d and 0.7 for a metal's p."}, "notes": ["Our DFT code projects the states on free atoms' orbitals, made orthogonal by Löwdin's method, and our own script averages over energy, so counts and shares are approximate.", "A shell's centre is the mean energy of the middle 80% of its filled states, over all its element's atoms, and its marks are the means around their 10% and 90% points. Its count includes its share of the bonds, so a formally empty shell has one too.", "Energies are from the Fermi level, and states are counted down to −12 eV, or −17 for Ta 5d. A shell may have gaps between its marks, so its centre is a mean and needn't be a level. Weight in a distant band can pull a mark far out, and the centre too.", "Densities of states are of both spins, and are converged to about 5%, except beside narrow peaks and in dips. Those at the Fermi level are averaged over about 0.1 eV, so beside a steep edge they take in its tail.", "The rest of the states lies in shells that aren't named, such as most elements' outer s, or in no orbital, as between the atoms. Most metals' empty p shells aren't projected on, so their neighbours' counts and shares take in part of that weight.", "These states are calculated without spin–orbit coupling, which would split Ir 5d and Ta 5d."], "values": {"filled_shells": {"Ta 5d": {"electrons_per_atom": 3.8, "centre_eV": -3.94, "lower_mark_eV": -6.1, "upper_mark_eV": -1.2}, "Rh 4d": {"electrons_per_atom": 8.3, "centre_eV": -3.42, "lower_mark_eV": -5.6, "upper_mark_eV": -1.3}, "Ir 5d": {"electrons_per_atom": 8.0, "centre_eV": -3.71, "lower_mark_eV": -5.7, "upper_mark_eV": -1.4}, "Cu 3d": {"electrons_per_atom": 9.7, "centre_eV": -2.78, "lower_mark_eV": -4.7, "upper_mark_eV": -1.5}}, "states_at_the_fermi_level_per_eV_per_atom": 0.16, "mean_states_per_eV_per_atom_in_ranges_from_the_fermi_level": {"−1.5 to 0 eV": 0.64, "−0.3 to 0 eV": 0.094, "0 to 0.3 eV": 0.45, "0 to 1.5 eV": 0.64}, "shares_at_the_fermi_level_percent": {"Rh 4d": 28, "Ta 5d": 27, "Ir 5d": 25, "Cu 3d": 4, "the rest": 15}, "states_at_the_fermi_level_per_eV_per_atom_of_its_element": {"Ta 5d": 0.17, "Rh 4d": 0.18, "Ir 5d": 0.16, "Cu 3d": 0.027}}, "structure": {"cell": {"a": 6.122}, "sites": [["Ta", "4a", 0, 0, 0], ["Rh", "4c", 0.25, 0.25, 0.25], ["Ir", "4d", 0.75, 0.75, 0.75], ["Cu", "4b", 0.5, 0.5, 0.5]], "relaxed_in": "r²SCAN", "starting_structure": "a calculated one from the Alexandria database"}, "ground_state": {"method": "r²SCAN", "program": "our DFT code", "energy_above_hull_meV_per_atom": 26, "magnetic_order": "none"}, "notes_on_the_results": {"notes": ["Within 1.5 eV of the Fermi level the density of states, per eV and atom and averaged over about 0.1 eV, is highest (1.72) at −1.05 eV. It stays above half of that from −2.33 to −0.93 eV, which reaches beyond those 1.5 eV. Within 1.5 eV of the Fermi level it is lowest (0.087) at −0.25 eV."]}, "run_times": {"this_property": ["Our DFT code, r²SCAN single point with density of states (4 atoms, 10×10×10 k-mesh, 19×19×19 k-mesh for the density of states): 30 s on 4 vCPUs (Intel Xeon)."]}}